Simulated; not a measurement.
{"formula": "Mg5PdAg6", "space_group": "Immm", "property": "orbital make-up of the electronic states", "method": {"name": "r²SCAN, with Löwdin's projections of the states", "program": "our DFT code", "known_error": "In our tests on 61 crystals, our DFT code and VASP agreed within 0.05 eV on a centre and 1 point on a share nine times in ten, but another choice of orbitals often changes a share by 10 to 60% of itself, and typically moves a centre by 0.1 eV, or by 0.3 for an early metal's d and 0.7 for a metal's p."}, "notes": ["Our DFT code projects the states on free atoms' orbitals, made orthogonal by Löwdin's method, and our own script averages over energy, so counts and shares are approximate.", "A shell's centre is the mean energy of the middle 80% of its filled states, over all its element's atoms, and its marks are the means around their 10% and 90% points. Its count includes its share of the bonds, so a formally empty shell has one too.", "Energies are from the Fermi level, and states are counted down to −12 eV. A shell may have gaps between its marks, so its centre is a mean and needn't be a level. Weight in a distant band can pull a mark far out, and the centre too.", "Densities of states are of both spins, and are converged to about 5%, except beside narrow peaks and in dips. Those at the Fermi level are averaged over about 0.1 eV, so beside a steep edge they take in its tail."], "caution": "Some of these results are doubtful; see the notes after them.", "structure": {"cell": {"a": 4.297, "b": 7.544, "c": 12.971}, "sites": [["Mg", "2a", 0, 0, 0], ["Mg", "4i", 0, 0, 0.351], ["Mg", "4j", 0.5, 0, 0.1742], ["Pd", "2d", 0.5, 0, 0.5], ["Ag", "4h", 0, 0.2649, 0.5], ["Ag", "8l", 0, 0.2448, 0.166]], "relaxed_in": "r²SCAN", "starting_structure": "a calculated one from the Alexandria database"}, "values": {"filled_shells": {"Pd 4d": {"electrons_per_atom": 9.6, "centre_eV": -2.52, "lower_mark_eV": -4.4, "upper_mark_eV": -1.7}, "Ag 4d": {"electrons_per_atom": 9.9, "centre_eV": -5.3, "lower_mark_eV": -6.1, "upper_mark_eV": -4.3}}, "states_at_the_fermi_level_per_eV_per_atom": 0.27, "mean_states_per_eV_per_atom_in_ranges_from_the_fermi_level": {"−1.5 to 0 eV": 0.31, "−0.3 to 0 eV": 0.27, "0 to 0.3 eV": 0.29, "0 to 1.5 eV": 0.27}, "shares_at_the_fermi_level_percent": {"Ag 4d": 5, "Pd 4d": 5, "the rest": 90}, "states_at_the_fermi_level_per_eV_per_atom_of_its_element": {"Pd 4d": 0.17, "Ag 4d": 0.029}}, "ground_state": {"method": "r²SCAN", "program": "our DFT code", "energy_above_hull_meV_per_atom": 54, "magnetic_order": "none"}, "notes_on_the_results": {"notes": ["Within 1.5 eV of the Fermi level the density of states, per eV and atom and averaged over about 0.1 eV, is highest (0.34) at the lower end of that range. Within 1.5 eV of the Fermi level it is lowest (0.23) at the upper end of that range.", "The rest of the states lies in shells that aren't named, such as most elements' outer s, or in no orbital, as between the atoms. At the Fermi level it is so large that the named shells are a poor description. Most metals' empty p shells aren't projected on, so their neighbours' counts and shares take in part of that weight."]}, "run_times": {"this_property": ["Our DFT code, r²SCAN single point with density of states (12 atoms, 9×9×9 k-mesh, 16×16×16 k-mesh for the density of states): 48 s on 16 vCPUs (AMD EPYC)."]}}